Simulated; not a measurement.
{"formula": "LiSrYS3", "space_group": "C2/m", "property": "band gap", "method": {"name": "HSE06, without phonons or spin–orbit coupling, but for the values that name the coupling", "program": "dft", "known_error": "In our tests on 150 semiconductors to which it gave 1 to 4 eV, HSE06 missed the measured gap by 0.3 eV on average, and was up to about 1 eV too narrow in ionic ones."}, "notes": ["Coordinates of k are in the reciprocal axes of the conventional cell."], "structure": {"cell": {"a": 16.955, "b": 3.966, "c": 8.319, "beta": 104.23}, "sites": [["Li", "4i", 0.0014, 0, 0.7009], ["Sr", "4i", 0.3661, 0, 0.9349], ["Y", "4i", 0.3346, 0, 0.4122], ["S", "2a", 0, 0, 0], ["S", "2d", 0, 0.5, 0.5], ["S", "4i", 0.1676, 0, 0.3593], ["S", "4i", 0.1747, 0, 0.8141]], "relaxed_in": "r²SCAN", "starting_structure": "a calculated one, made by putting other elements into a structure from the Materials Project or the Crystallography Open Database and relaxing it with the learned potential PET-OMat"}, "values": {"band_gap_eV": 2.61, "gap_type": "indirect", "valence_top_at": "Γ", "conduction_bottom_at": "zone-boundary point k = (1, 0, 0)", "least_direct_gap_eV": 2.78, "least_direct_gap_at": "zone-boundary point k = (1, 0, 0)", "band_gap_with_spin_orbit_eV": 2.61}, "ground_state": {"method": "r²SCAN", "program": "dft", "energy_above_hull_meV_per_atom": 1, "band_gap_eV": 2.07, "magnetic_order": "none"}, "notes_on_the_results": {"notes": ["Spin–orbit coupling doesn't change the gap in r²SCAN on this structure, and so is taken not to change HSE06's."]}, "run_times": {"this_property": ["HSE06 single point with band energies (12 atoms, 36 k-points, bands at 3 k-points): 16 s on 16 vCPUs (AMD EPYC).", "r²SCAN+SOC single point with band energies (12 atoms, 36 k-points, with a search for the band edges over many further k-points): 23 s on 16 vCPUs (Intel Xeon).", "Together these used 10 vCPU-minutes.", "Of these, the runs added for a study of the band edges with spin–orbit coupling (methods run: r²SCAN+SOC) used 6.1 vCPU-minutes.", "A calculation may also rest on runs that weren't added for it."]}}